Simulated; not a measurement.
{"formula": "CaNiF4", "space_group": "I4/mcm", "property": "band gap", "method": {"name": "HSE06, without phonons or spin–orbit coupling", "program": "dft", "known_error": "In our tests on 44 magnetic insulators of 3d metals, HSE06 missed the measured gap, mostly an edge of absorption, by 0.7 eV on average, and was usually too wide."}, "notes": ["The least direct gap is taken within one spin.", "Excitations within a partly filled d shell can absorb light far below this gap.", "Coordinates of k are in the reciprocal axes of the conventional cell.", "The remaining notes are on the crystal's structure and ground state.", "r²SCAN+U can choose the wrong magnetic order, or give one to a crystal that really has none."], "caution": "The crystal's structure or ground state is in some doubt; see the notes after the results.", "structure": {"cell": {"a": 5.331, "c": 10.442}, "sites": [["Ca", "4a", 0, 0, 0.25], ["Ni", "4d", 0, 0.5, 0], ["F", "16l", 0.1927, 0.6927, 0.1248]], "relaxed_in": "r²SCAN+U (U = 2.4 eV on Ni)", "starting_structure": "a calculated one from the Materials Project"}, "values": {"band_gap_eV": 5.18, "gap_type": "between opposite spins", "valence_top_at": "zone-boundary point k = (0.5, 0.5, 0)", "conduction_bottom_at": "Γ", "least_direct_gap_eV": 5.27, "least_direct_gap_at": "Γ", "sizes_of_the_largest_moments_within_atomic_spheres_μB": {"Ni": 1.74}}, "ground_state": {"method": "r²SCAN+U", "program": "dft", "energy_above_hull_meV_per_atom": 87, "band_gap_eV": 3.85, "magnetic_order": "ferromagnetic", "kind_of_order_is_decided_in_this_method": false}, "notes_on_the_results": {"notes": ["The valence top is in the majority spin, and the conduction bottom in the other.", "The remaining notes are on the crystal's structure and ground state.", "Another structure of this formula, one built by analogy with a form of BaNiF₄, in space group Cmc2_1, lies 19 meV per atom below the crystal.", "The magnetic order is undecided, since the lowest states are too close to rank with confidence.", "The gap depends on the order: in r²SCAN+U and on the same k-points, another state, with opposed spins and no net moment, has a gap that is 0.20 eV wider."]}, "run_times": {"this_property": ["HSE06 single point with band energies (12 atoms, 32 k-points, bands at 3 k-points, spin-polarised): 11 s on 16 vCPUs (AMD EPYC)."]}}